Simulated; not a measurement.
{"formula": "EuF3", "space_group": "Pnma", "property": "relaxed structure and ground state", "method": {"name": "B3LYP", "program": "dft", "in_general": "The crystal is relaxed with density functional theory in a plane-wave PAW code, using B3LYP, a hybrid functional that was fitted to molecules, with a fifth of exact exchange, with spin. DFT starts from a learned potential's guess (PET-MAD or PET-OMat) where that lies near the starting structure, and from the starting structure too where the guess goes far. A few collinear magnetic orders are tried wherever a moment survives, and the relaxation keeps the starting symmetry unless such an order lowers it. All this is at 0 K, for perfectly ordered crystals, without zero-point energy, spin–orbit coupling, a Hubbard U or long-range dispersion forces. Here r²SCAN relaxes each crystal first and searches its magnetic orders. B3LYP then relaxes it again on a coarser k-mesh, and its energy is corrected to the usual mesh by the change that r²SCAN shows between the two. In HSE06, where we tested it, that leaves an error of about 2 meV per atom in an insulator, and up to 20 in a metal. Where both functionals give a crystal no moments and a gap of over 0.15 eV, and r²SCAN shows that the coarser mesh displaces its structure, that is corrected in the same way."}, "notes": ["Eu's 4f electrons are in the valence. Functionals often place such levels poorly, and we haven't tested B3LYP on them."], "caution": "Some of these results are doubtful; see the notes after them.", "values": {"volume_Å3_per_atom": 13.17, "density_g_per_cm3": 6.59, "formation_energy_eV_per_atom": -3.996, "band_gap_eV": 4.73, "least_direct_gap_eV": 4.73, "magnetic_order": "ferromagnetic", "net_spin_moment_μB_per_formula_unit": 6.0, "largest_atomic_spin_moment_μB": 5.89}, "structure": {"cell": {"a": 6.671, "b": 7.092, "c": 4.453}, "sites": [["Eu", "4c", 0.1329, 0.25, 0.0637], ["F", "4c", 0.4807, 0.25, 0.921], ["F", "8d", 0.1636, 0.5645, 0.8872]], "relaxed_in": "B3LYP", "starting_structure": "a measured one from the Crystallography Open Database", "before_relaxation": {"space_group": "Pnma", "cell": {"a": 6.616, "b": 7.013, "c": 4.392}, "sites": [["Eu", "4c", 0.135, 0.25, 0.063], ["F", "4c", 0.478, 0.25, 0.924], ["F", "8d", 0.171, 0.565, 0.893]]}}, "measured": ["Measured at an unlisted temperature: a = 6.616 Å, b = 7.013 Å and c = 4.392 Å (Journal of Alloys and Compounds 347, 1, 2002; COD 1532444). The relaxed volume is 3.4% larger. In the measured cell, the relaxed fractional coordinates put every atom within 0.06 Å of its measured place."], "notes_on_the_results": {"notes": ["Relaxed EuF₃: space group Pnma, 16 atoms in the primitive cell, 13.17 Å³ per atom, 6.59 g/cm³", "Neighbours: Eu has 9 F at 2.37 to 2.51 Å. F1 has 3 Eu (1 at 2.39, 1 at 2.41 and 1 at 2.51 Å). F2 has 3 Eu (1 at 2.37, 1 at 2.38 and 1 at 2.39 Å). The shortest Eu–Eu distance is 3.73 Å.", "Formation energy: −3.996 eV per atom, from distorted bcc Eu (space group Cmme, antiferromagnetic in the lowest state that our search found in B3LYP) and F₂ molecules.", "A moment of about 6 μB marks Eu as trivalent, or nearly so. The real trivalent ion has no moment in its ground state, since its orbital moment, which is left out here, cancels its spin. Functionals also tend to put its one empty majority-spin 4f level too low, which can make a gap far too narrow.", "Magnetism: undecided, since B3LYP can't rank its best parallel and opposed orders. The results here are for the one that is ferromagnetic, with a net moment of 6.00 μB per formula unit (μ₀M = 1.328 T). The pairs that F bridges at over 140° are Eu–F–Eu at 4.47 Å (140°). The moments within atomic spheres, whose radii are about 0.4 of each atom's shortest bond and so grow with it, are Eu 5.89 μB. r²SCAN searched the magnetic orders from 13 collinear starts, and its best with opposed spins was then relaxed in B3LYP too. In B3LYP that lies within 0.1 meV per Eu of parallel spins, which is too little to rank them. In r²SCAN itself, the best order with opposed spins lies 0.8 meV per Eu above parallel spins.", "This order strains the crystal by up to 0.3% and shifts atoms by up to 0.02 Å, which is averaged out in the structure above. Before that averaging, Eu has 9 F at 2.36 to 2.51 Å.", "r²SCAN had relaxed the crystal to 12.72 Å³ per atom.", "Band gap (B3LYP): 4.73 eV, direct, at Γ. Both edges belong to the majority spin. The valence bands are as high at a point near k = (0, 0.33, 0), to within 0.01 eV. On this structure r²SCAN's gap is 0.76 eV, from the zone-boundary point k = (0, 0.5, 0.5) to Γ, and its least direct gap within one spin is 0.79 eV. Here k is in the reciprocal axes of the conventional cell."], "on_the_method": {"caveats": ["A moment of about 6 μB marks Eu as trivalent, or nearly so. The real trivalent ion has no moment in its ground state, since its orbital moment, which is left out here, cancels its spin. Functionals also tend to put its one empty majority-spin 4f level too low, which can make a gap far too narrow."]}}, "run_times": {"this_calculation": ["r²SCAN single point (16 atoms, 48 k-points, spin-polarised): 48 s on 4 vCPUs (AMD EPYC).", "r²SCAN relaxation, 2 runs (16 atoms, 90 k-points, spin-polarised, 7 steps): 45 to 88 s each on 16 vCPUs (AMD EPYC).", "r²SCAN single point, 20 runs (spin-polarised): from 6 s to 40 s (both of those: 32 atoms, 36 k-points, light settings) on 16 vCPUs, summing to 6.5 min.", "r²SCAN single point, 8 runs (16 atoms, spin-polarised, light settings): from 12 s to 22 s (both of those: 60 k-points) on 4 vCPUs (AMD EPYC), summing to 2.2 min.", "r²SCAN relaxation, 4 runs (32 atoms, spin-polarised): from 30 s (48 k-points, 6 steps) to 78 s (90 k-points, 2 steps) on 16 vCPUs, summing to 3.7 min.", "B3LYP single point, 2 runs (32 atoms, 3×3×3 k-mesh, spin-polarised): 93 s to 1.9 min each on 32 vCPUs (AMD EPYC).", "B3LYP single point (16 atoms, 45 k-points, spin-polarised): 64 s on 16 vCPUs (AMD EPYC).", "PBEsol+U single point, 4 runs (32 atoms, 9 k-points, spin-polarised): 10 to 19 s each on 4 vCPUs (AMD EPYC), summing to 56 s.", "PBEsol+U search for the lowest filling of the orbitals, 2 runs (32 atoms, 9 k-points, spin-polarised, light settings): 3.4 min each on 4 vCPUs (AMD EPYC).", "B3LYP single point, 2 runs (32 atoms, 3×3×3 k-mesh, spin-polarised): 11 to 15 min each on 32 vCPUs (AMD EPYC).", "B3LYP relaxation, 2 runs (32 atoms, 3×3×3 k-mesh, spin-polarised): 4.0 min (6 steps) and 5.6 min (7 steps) on 32 vCPUs (AMD EPYC).", "r²SCAN single point with band energies, 2 runs (16 atoms, 180 k-points, spin-polarised): 12 s (bands at 20 k-points) and 19 s (bands at 198 k-points) on 16 vCPUs (AMD EPYC).", "B3LYP single point with band energies (16 atoms, 45 k-points, bands at 1 k-point, spin-polarised): 64 s on 16 vCPUs (AMD EPYC).", "Together these used 25 vCPU-hours."]}}